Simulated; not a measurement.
{"fragment": "cyclo[C(CHCH)CHCHCHCH]", "formula": "C7H6", "face": "Ir(211)", "about": "Part of a network of reactions for the thermal atomic layer deposition of Ir on itself. The slab was cut from the crystal at rev-vdW-DF2's lattice (a = 3.859 Å), and is 8.5 Å thick, with its lowest 50% of atoms held. It has (111) terraces three atoms wide, between (100) steps. In rev-vdW-DF2's tests of this slab with Cl, CO and an adatom, a finer k-mesh than the energies' moved an energy of adsorption by up to 0.008 eV (0.4%), a wider cell (where the site was the same) by 0.009 eV (0.5%), and more held layers by 0.02 eV (1.2%), where the percentages are of those energies' mean size.", "method": "Plane-wave PAW DFT. rev-vdW-DF2 made the structures and vibrations, from starts that learned potentials proposed, and r²SCAN+rVV10, optB88-vdW and RPBE are single points on those structures. optB88-vdW is close kin to rev-vdW-DF2, so their agreement shows little, and RPBE has no dispersion, so it binds large fragments too weakly. A star marks what is adsorbed. Each fragment is alone in its cell on a clean face, where a film that grows is crowded and rough. Energies are electronic, with no zero-point energy unless they say so. The slab is Ir72, with its lowest 36 atoms held, in a cell of 1.09 nm² by 25 Å, with a dipole correction. Its k-mesh is 2×2 shifted for structures and 3×3 shifted for energies, which are extrapolated from a Gaussian smearing of 0.2 eV. Each energy had a search for lower electronic states. rev-vdW-DF2's also tested for a magnet, and the other methods have spin only where it found one. Free molecules and solids were relaxed in rev-vdW-DF2 too, in cells and meshes of their own, and each method has one cutoff for them and the slab. Atoms count as bonded within 1.22 times the sum of their covalent radii plus 0.1 Å, and hollows of different stacking aren't told apart. Wavenumbers are with the slab held still, so by the reduced mass the stretch of a bond to one of its atoms is too low, by up to about half where that atom is much the lighter.", "search": "The learned potential PET-MAD relaxed 112 starts, which were made by docking it at random sites. It then tried 96 changes to the lowest. Another learned potential relaxed 144 more starts. DFT relaxed 5 of the proposed structures.", "known_errors": ["Against 9 binding energies of H, O and small molecules on Ru, Rh and Ir, derived from measurements, the mean absolute error was 0.33 eV (29% of the mean size) in rev-vdW-DF2, 0.49 (43%) in r²SCAN+rVV10, 0.33 (29%) in optB88-vdW and 0.29 (25%) in RPBE. In rev-vdW-DF2, all of them were too strong. RPBE's error is mostly that of NH₃ and two alkanes, which it binds too weakly or not at all. In rev-vdW-DF2, 7 differences between them of over 0.2 eV (0.61 on average) were 25% off, and 100% had the right sign. So rev-vdW-DF2 missed our pass mark (0.2 eV and 25%, with differences under 50% off and 85% right in sign). Trends between faces are barely tested. No measured case had a halogen, a precursor or a large ligand, or was on Mo or a compound.", "A random 75 early fragments were searched again, about three times as hard and from another seed. In rev-vdW-DF2 that found a state over 0.1 eV lower (3% of a mean formation energy) in 6 of them, by at most 0.8 eV. The larger ones among them had had about 50 to 65 starts on PET-MAD, where later ones have 112."], "first_starts_that_became_something_else_on_PET-MAD": {"cyclo[C(CHCH)CHCCHCH]* + H*": 5, "cyclo[C(CHCH)CCHCHCH]* + H*": 4, "cyclo[C(CCH)CHCHCHCH]* + H*": 3, "cyclo[C(CHCH2)CHCCHCH]*": 1, "others": 3}, "formation_energy_eV": {"reaction": "7 CH4(g) → cyclo[C(CHCH)CHCHCHCH]* + 11 H2(g)", "rev-vdW-DF2": 5.35, "r²SCAN+rVV10": 5.95, "optB88-vdW": 5.58, "RPBE": 7.98, "range": "2.63 eV, 42% of their mean size (0.60 eV without RPBE)", "signs": "agree"}, "in_rev-vdW-DF2": {"bonded": "C to 2 Ir; C to 1 Ir (×6)", "bonds_to_the_slab_Å": {"C1–Ir(s)": [2.09, 2.14], "C3–Ir(s)": [2.17], "C5–Ir(s)": [2.49], "C6–Ir(s)": [2.1], "C8–Ir(s)": [2.23], "C10–Ir(s)": [2.2], "C12–Ir(s)": [2.16]}, "own_bonds_Å": {"C1–C3": 1.5, "C3–C5": 1.44, "C5–C6": 1.47, "C6–C8": 1.44, "C8–C10": 1.48, "C5–C12": 1.5, "C10–C12": 1.45}, "bader_charge_e": -0.29, "bader_charges_e": {"C1": -0.23, "C3": -0.08, "C5": -0.04, "C6": -0.1, "C8": -0.08, "C10": -0.08, "C12": -0.1}, "work_function_eV": {"clean": 5.53, "with_it": 4.55}, "d_band_centre_of_the_bonded_atoms_when_clean_eV": -2.12, "largest_move_of_a_slab_atom_Å": 0.14, "wavenumbers_cm-1": "108 148 203 316 350 362 428 473 496 575 590 640 673 722 757 770 785 799 841 863 883 943 984 997 1031 1089 1115 1204 1235 1284 1298 1347 1385 2947 2995 3093 3096 3106 3123", "poses_and_their_eV_above_it_on_the_structures_mesh": [["C to 2 Ir; C to 1 Ir (×6)", 0.0], ["C to 2 Ir; C to 1 Ir (×6)", 0.02], ["C to 2 Ir; C to 1 Ir (×6)", 0.08], ["C to 1 Ir (×6)", 0.32]], "structure_Å": "C1 0.00 0.00 0.69; H2 -0.90 -0.09 1.32; C3 1.32 -0.45 1.23; H4 1.41 -1.50 1.52; C5 2.32 0.46 1.72; C6 2.12 1.89 1.99; H7 1.18 2.29 2.38; C8 3.42 2.50 2.11; H9 3.60 3.50 2.50; C10 4.44 1.44 2.14; H11 5.41 1.56 2.64; C12 3.77 0.17 1.96; H13 4.10 -0.79 2.34; Ir(s) -0.23 -0.95 -1.21; Ir(s) 0.10 1.62 -0.62; Ir(s) 2.27 -0.13 -0.70; Ir(s) 2.59 2.54 0.05; Ir(s) 4.71 0.69 0.09"}, "run_times": ["a search for a fragment's poses with the learned potential PET-MAD (85 atoms): 628 s on 16 vCPUs (AMD EPYC).", "relaxations with a learned potential, and not DFT (85 atoms): 21 s on one shared H100.", "rev-vdW-DF2 relaxation of a slab, 6 runs (72 to 85 atoms): 37 to 554 s each on 16 vCPUs (AMD EPYC, Intel Xeon).", "rev-vdW-DF2 single point on a slab, with a search for lower electronic states, 3 runs (72 to 85 atoms): 23 to 378 s each on 16 vCPUs (AMD EPYC).", "r²SCAN+rVV10 single point on a slab, with a search for lower electronic states, 2 runs (72 to 85 atoms): 120 to 441 s each on 16 vCPUs (AMD EPYC, Intel Xeon).", "optB88-vdW single point on a slab, with a search for lower electronic states, 2 runs (72 to 85 atoms): 48 to 209 s each on 16 vCPUs (AMD EPYC, Intel Xeon).", "RPBE single point on a slab, with a search for lower electronic states, 2 runs (72 to 85 atoms): 37 to 73 s each on 16 vCPUs (AMD EPYC, Intel Xeon).", "rev-vdW-DF2 force constants of an adsorbate by finite differences in the DFT code, 3 runs (85 atoms): 474 to 1,946 s each on 16 vCPUs (AMD EPYC, Intel Xeon)."]}